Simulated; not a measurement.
{"formula": "TiNbMoGa", "space_group": "P4mm", "property": "orbital make-up of the electronic states", "method": {"name": "r²SCAN, with Löwdin's projections of the states", "program": "our DFT code", "known_error": "In our tests on 61 crystals, our DFT code and VASP agreed within 0.05 eV on a centre and 1 point on a share nine times in ten, but another choice of orbitals often changes a share by 10 to 60% of itself, and typically moves a centre by 0.1 eV, or by 0.3 for an early metal's d and 0.7 for a metal's p."}, "notes": ["Our DFT code projects the states on free atoms' orbitals, made orthogonal by Löwdin's method, and our own script averages over energy, so counts and shares are approximate.", "A shell's centre is the mean energy of the middle 80% of its filled states, over all its element's atoms, and its marks are the means around their 10% and 90% points. Its count includes its share of the bonds, so a formally empty shell has one too.", "Energies are from the Fermi level, and states are counted down to −17 eV. A shell may have gaps between its marks, so its centre is a mean and needn't be a level. Weight in a distant band can pull a mark far out, and the centre too.", "Densities of states are of both spins, and are converged to about 5%, except beside narrow peaks and in dips. Those at the Fermi level are averaged over about 0.1 eV, so beside a steep edge they take in its tail.", "The rest of the states lies in shells that aren't named, such as most elements' outer s, or in no orbital, as between the atoms. Most metals' empty p shells aren't projected on, so their neighbours' counts and shares take in part of that weight."], "structure": {"cell": {"a": 3.276, "c": 6.015}, "sites": [["Ti", "1a", 0, 0, 0], ["Nb", "1a", 0, 0, 0.4883], ["Mo", "1b", 0.5, 0.5, 0.2421], ["Ga", "1b", 0.5, 0.5, 0.7517]], "relaxed_in": "r²SCAN", "starting_structure": "a calculated one from the Alexandria database"}, "values": {"filled_shells": {"Ti 3d": {"electrons_per_atom": 2.8, "centre_eV": -1.78, "lower_mark_eV": -3.9, "upper_mark_eV": -0.5}, "Nb 4d": {"electrons_per_atom": 4.2, "centre_eV": -2.21, "lower_mark_eV": -4.6, "upper_mark_eV": -0.6}, "Mo 4d": {"electrons_per_atom": 5.3, "centre_eV": -2.09, "lower_mark_eV": -3.7, "upper_mark_eV": -0.8}, "Ga 4s": {"electrons_per_atom": 1.1, "centre_eV": -7.03, "lower_mark_eV": -8.7, "upper_mark_eV": -3.6}, "Ga 4p": {"electrons_per_atom": 2.4, "centre_eV": -2.78, "lower_mark_eV": -5.8, "upper_mark_eV": -0.7}}, "states_at_the_fermi_level_per_eV_per_atom": 0.38, "mean_states_per_eV_per_atom_in_ranges_from_the_fermi_level": {"−1.5 to 0 eV": 0.87, "−0.3 to 0 eV": 0.46, "0 to 0.3 eV": 0.35, "0 to 1.5 eV": 0.76}, "shares_at_the_fermi_level_percent": {"Nb 4d": 36, "Ti 3d": 29, "Mo 4d": 12, "Ga 4p": 10, "the rest": 12}, "states_at_the_fermi_level_per_eV_per_atom_of_its_element": {"Ti 3d": 0.44, "Nb 4d": 0.55, "Mo 4d": 0.18, "Ga 4s": 0.007, "Ga 4p": 0.15}}, "ground_state": {"method": "r²SCAN", "program": "our DFT code", "energy_above_hull_meV_per_atom": 27, "magnetic_order": "none"}, "notes_on_the_results": {"notes": ["Within 1.5 eV of the Fermi level the density of states, per eV and atom and averaged over about 0.1 eV, is highest (1.32) at +1.25 eV. Within 1.5 eV of the Fermi level it is lowest (0.33) at +0.10 eV."]}, "run_times": {"this_property": ["Our DFT code, r²SCAN single point with density of states (4 atoms, 726 k-points, 4,400-point k-mesh for the density of states): 40 s on 4 vCPUs (AMD EPYC)."]}}